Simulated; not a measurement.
{"material": "OsB₂ on α-Ga₂O₃(0001)", "family": "contacts to zinc oxide and gallium oxide", "design": {"semiconductor": "alpha-Ga2O3", "face": "(0001)", "contact": "OsB2"}, "name": "OsB₂ on α-Ga₂O₃(0001)", "semiconductor": "alpha-Ga2O3", "semiconductor_face": "(0001)", "contact": "OsB2", "contact_structure": "relaxed from COD 1510804", "contact_space_group": "Pmmn", "spin": "none, so any magnetic order is left out", "terminating_element": null, "segregated_element": null, "method": "Periodic cells of alternating semiconductor and contact, each with two interfaces and its own orientation of the contact, which takes the strain. The learned potential PET-MAD chose each cell's endings and arrangement. Our DFT code then relaxed all but the semiconductor's middle in r²SCAN (PAW, 480 eV). A barrier joins r²SCAN's Fermi level to the bulk's HSE06 band edges through the electrostatic potential in that middle, with spin–orbit coupling in the valence edge. It and the interface energy are means of the cell's two interfaces. The interface energy is against the bulk semiconductor and the strained contact, whose strain energy is the learned potential's, at the chemical potentials given, which are in the middle of any range that is left free, and against the pure element for any added atoms. That with no reservoir has each cell at the potentials that favour it least, of those that the two crystals allow. A relaxation has settled once its forces are under 0.12 eV/Å and the next step promises under 0.03 eV, or once they are under 0.35 eV/Å and two steps have gained under 0.03 eV.", "check_against_measurements": {"summary": "This method failed its comparison with measurements on such contacts. Against published electron barriers of 28 contacts on ZnO and β-Ga₂O₃, it was 0.57 eV off (root mean square), and 0.28 eV too low on average. The difference between two contacts was 0.75 eV off, which is worse than the 0.25 eV of predicting none, as it makes barriers vary with the metal far more than measured ones do. Compounds and interface energies are unchecked. That comparison came before the search was made to favour stoichiometric faces, and a rerun of most of its cases was still worse than predicting none. The calculated gaps of ZnO and β-Ga₂O₃ are only 2.50 and 4.19 eV, against a measured 3.35 (as quoted in Allen's thesis, University of Canterbury, 2008) and 4.88 (as quoted by Mock et al., Physical Review B 96, 245205, 2017), so hole barriers are probably too low. So these values are this method's, and aren't known to be a real contact's.", "properties": {}}, "notes": ["with one cell, the barrier is that of the arrangement found, and another search could give a different one", "every interface is clean and at 0 K; the search lets the outer 3 to 4 Å of each crystal mix, which for a reactive metal can take up most or all of the contact, as that may be only 11 Å thick", "the search is short and can miss the lowest arrangement, and the barriers have no image lowering or band bending", "the k-mesh is shifted to leave out the zone's centre, so states at a band's very edge aren't sampled; a negative barrier means that the Fermi level lies in the band, and its size is rough", "VASP supplied the band edges' small steps from the k-mesh to the true extrema, and the spin–orbit shift", "in choosing the cells, any more or less O than a stoichiometric face has was priced at whichever end of the semiconductor's range of chemical potentials favours it least"], "caution": "Some of these results are doubtful; see the notes after them.", "electron_barrier_eV": 0.45, "hole_barrier_eV": 4.17, "hse06_band_gap_eV": 4.62, "interface_energy_J_per_m2": 0.9, "interface_energy_with_no_reservoir_J_per_m2": 1.93, "values_are": "means over the cells", "cells_without_a_result": 0, "barrier_standard_error_eV": 1.06, "barrier_standard_error_is": "from the difference between a cell's two interfaces", "chemical_potentials_against_the_elements_eV": {"Ga": -2.59, "O": -1.72, "Os": -0.35, "B": -0.17}, "cells": [{"contact_face": "(001)", "contact_strains_percent": [6.4, 0.1], "area_angstrom2": 43.0, "formula": "B46Ga38O60Os24", "electron_barrier_eV": 0.45, "hole_barrier_eV": 4.17, "interface_energy_J_per_m2": 0.9, "rough_electron_barriers_at_the_semiconductors_upper_and_lower_faces_from_the_field_in_its_middle_eV": [1.51, -0.61], "k_mesh": [6, 4, 1], "largest_force_eV_per_angstrom": 0.173, "relaxation_settled": true, "thickest_mixed_layer_angstrom": 0.5, "contact_atoms": 70, "contact_atoms_over_3.6_angstrom_from_the_semiconductors": 47, "structure_from_the_learned_potential": {"lattice_angstrom": [[4.984, 0.0, 0.0], [0.0, 8.633, 0.0], [-1.123, -0.144, 38.721]], "species": ["B", "B", "B", "B", "B", "B", "Os", "Os", "Os", "Os", "Os", "Os", "B", "B", "B", "B", "B", "B", "O", "O", "O", "O", "O", "O", "Ga", "Ga", "Ga", "Ga", "O", "O", "O", "O", "O", "O", "Ga", "Ga", "Ga", "Ga", "O", "O", "O", "O", "O", "O", "Ga", "Ga", "Ga", "Ga", "O", "O", "O", "O", "O", "O", "Ga", "Ga", "Ga", "Ga", "O", "O", "O", "O", "O", "O", "Ga", "Ga", "Ga", "Ga", "O", "O", "O", "O", "O", "O", "Ga", "Ga", "Ga", "Ga", "O", "O", "O", "O", "O", "O", "Ga", "Ga", "Ga", "Ga", "O", "O", "O", "O", "O", "O", "Ga", "Ga", "Ga", "Ga", "O", "O", "O", "O", "O", "O", "Ga", "Ga", "Ga", "Ga", "O", "O", "O", "O", "O", "O", "B", "B", "B", "B", "Ga", "Ga", "Os", "Os", "Os", "Os", "Os", "Os", "B", "B", "B", "B", "B", "B", "B", "B", "B", "B", "B", "B", "Os", "Os", "Os", "Os", "Os", "Os", "B", "B", "B", "B", "B", "B", "B", "B", "B", "B", "B", "B", "Os", "Os", "Os", "Os", "Os", "Os", "B", "B", "B", "B", "B", "B"], "cartesian_positions_angstrom": [[4.214, 2.833, -15.884], [1.278, 2.836, -15.868], [4.229, 5.712, -15.856], [4.234, 8.59, -15.844], [1.272, 5.712, -15.851], [1.253, 8.592, -15.827], [2.748, 1.406, -15.036], [2.752, 4.267, -15.032], [2.749, 7.141, -15.02], [0.214, 2.843, -13.944], [0.23, 5.716, -13.909], [0.179, 8.603, -13.848], [3.606, 2.793, -12.741], [3.67, 5.815, -12.661], [3.754, 8.583, -12.503], [0.805, 7.156, -12.51], [0.627, 4.245, -12.499], [0.646, 1.452, -12.475], [3.226, 2.77, -11.499], [3.324, 5.873, -11.402], [3.132, 8.598, -11.368], [0.99, 7.081, -11.174], [0.695, 4.235, -11.156], [0.808, 1.547, -11.146], [2.499, 1.457, -10.294], [4.959, 5.746, -10.245], [2.44, 7.192, -9.879], [0.063, 2.884, -9.849], [4.028, 1.466, -9.076], [4.165, 7.093, -9.074], [4.207, 4.411, -9.023], [1.746, 0.118, -9.013], [1.756, 2.761, -8.986], [1.517, 5.764, -8.971], [4.972, 0.003, -8.18], [2.503, 4.323, -8.131], [2.476, 1.446, -7.503], [0.02, 5.747, -7.472], [3.473, 8.63, -6.792], [0.732, 1.315, -6.779], [0.759, 7.338, -6.78], [3.253, 5.636, -6.767], [3.258, 3.008, -6.759], [0.986, 4.298, -6.751], [-0.005, 2.871, -5.888], [2.496, 7.202, -5.9], [4.984, 0.002, -5.307], [2.491, 4.313, -5.284], [1.743, 8.511, -4.529], [4.219, 1.566, -4.519], [1.513, 2.866, -4.516], [4.232, 4.194, -4.515], [1.727, 5.889, -4.525], [4.01, 7.189, -4.526], [2.492, 1.439, -3.657], [0.0, 5.755, -3.657], [0.0, 2.878, -3.064], [2.492, 7.194, -3.064], [0.757, 4.445, -2.24], [3.249, 2.75, -2.24], [0.979, 1.439, -2.24], [3.249, 0.128, -2.24], [0.757, 7.066, -2.24], [3.471, 5.755, -2.24], [2.492, 4.316, -1.417], [0.0, 0.0, -1.417], [2.492, 1.439, -0.823], [0.0, 5.755, -0.823], [4.228, 1.311, 0.0], [1.736, 3.006, 0.0], [4.005, 4.316, 0.0], [1.736, 5.627, 0.0], [4.228, 7.322, 0.0], [1.513, 8.633, 0.0], [0.0, 2.878, 0.823], [2.492, 7.194, 0.823], [2.492, 4.316, 1.417], [4.984, 8.633, 1.417], [3.249, 5.884, 2.24], [0.757, 4.188, 2.24], [3.471, 2.878, 2.24], [0.757, 1.567, 2.24], [3.249, 8.505, 2.24], [0.979, 7.194, 2.24], [0.0, 5.755, 3.064], [2.492, 1.439, 3.064], [0.0, 2.878, 3.657], [2.492, 7.194, 3.657], [1.74, 2.755, 4.506], [4.231, 4.445, 4.506], [1.512, 5.759, 4.507], [4.225, 7.048, 4.495], [1.736, 0.133, 4.467], [4.0, 1.449, 4.496], [2.491, 4.328, 5.27], [4.989, 8.622, 5.25], [-0.007, 5.756, 5.938], [2.496, 1.442, 5.898], [0.756, 1.31, 6.685], [3.43, 8.61, 6.687], [0.774, 7.321, 6.735], [0.921, 4.288, 6.774], [3.263, 3.033, 6.786], [3.234, 5.641, 6.792], [0.012, 2.794, 7.596], [2.472, 7.225, 7.681], [4.901, 0.008, 8.006], [2.497, 4.339, 8.047], [4.219, 1.558, 8.877], [1.609, 8.586, 8.932], [1.683, 5.824, 8.951], [3.98, 7.306, 8.945], [1.452, 3.024, 8.952], [3.923, 4.262, 9.468], [1.631, 0.027, 10.255], [1.607, 5.817, 10.271], [1.504, 2.938, 10.276], [3.48, 4.28, 10.697], [4.1, 1.569, 10.702], [4.117, 7.168, 10.748], [1.593, 1.498, 11.764], [1.773, 4.376, 11.797], [1.572, 7.231, 11.799], [4.121, 2.973, 12.928], [4.111, 5.81, 12.96], [4.1, 0.074, 12.963], [2.6, 1.519, 13.733], [0.628, 1.514, 13.74], [2.598, 7.261, 13.746], [0.65, 4.389, 13.747], [0.614, 7.262, 13.765], [2.629, 4.386, 13.788], [3.12, 5.826, 14.882], [3.105, 0.07, 14.877], [3.129, 2.942, 14.868], [0.128, 5.819, 14.878], [0.125, 0.074, 14.88], [0.131, 2.948, 14.864], [1.623, 4.419, 15.694], [1.62, 7.3, 15.688], [1.623, 1.546, 15.679], [4.114, 5.667, 16.951], [4.113, -0.089, 16.949], [4.114, 2.789, 16.944], [2.614, 4.262, 17.754], [2.613, 7.14, 17.756], [2.612, 1.384, 17.751], [0.626, 4.262, 17.755], [0.627, 7.141, 17.757], [0.628, 1.384, 17.751], [3.12, 5.696, 18.885], [3.121, -0.061, 18.886], [3.12, 2.816, 18.88], [0.124, 5.697, 18.886], [0.122, -0.059, 18.886], [0.125, 2.818, 18.88], [1.624, 4.29, 19.69], [1.623, 7.168, 19.696], [1.623, 1.412, 19.69], [4.116, 5.536, 20.948], [4.115, -0.223, 20.951], [4.116, 2.654, 20.94], [2.612, 4.136, 21.764], [2.611, 7.014, 21.774], [2.611, 1.246, 21.764], [0.626, 4.135, 21.767], [0.623, 7.015, 21.778], [0.62, 1.247, 21.769]]}, "structure_relaxed_in_r2scan": {"lattice_angstrom": [[4.984, 0.0, 0.0], [0.0, 8.633, 0.0], [-0.901, -0.008, 38.789]], "species": ["B", "B", "B", "B", "B", "B", "Os", "Os", "Os", "Os", "Os", "Os", "B", "B", "B", "B", "B", "B", "O", "O", "O", "O", "O", "O", "Ga", "Ga", "Ga", "Ga", "O", "O", "O", "O", "O", "O", "Ga", "Ga", "Ga", "Ga", "O", "O", "O", "O", "O", "O", "Ga", "Ga", "Ga", "Ga", "O", "O", "O", "O", "O", "O", "Ga", "Ga", "Ga", "Ga", "O", "O", "O", "O", "O", "O", "Ga", "Ga", "Ga", "Ga", "O", "O", "O", "O", "O", "O", "Ga", "Ga", "Ga", "Ga", "O", "O", "O", "O", "O", "O", "Ga", "Ga", "Ga", "Ga", "O", "O", "O", "O", "O", "O", "Ga", "Ga", "Ga", "Ga", "O", "O", "O", "O", "O", "O", "Ga", "Ga", "Ga", "Ga", "O", "O", "O", "O", "O", "O", "B", "B", "B", "B", "Ga", "Ga", "Os", "Os", "Os", "Os", "Os", "Os", "B", "B", "B", "B", "B", "B", "B", "B", "B", "B", "B", "B", "Os", "Os", "Os", "Os", "Os", "Os", "B", "B", "B", "B", "B", "B", "B", "B", "B", "B", "B", "B", "Os", "Os", "Os", "Os", "Os", "Os", "B", "B", "B", "B", "B", "B"], "cartesian_positions_angstrom": [[4.086, 2.844, -15.923], [1.039, 2.842, -15.936], [4.088, 5.716, -15.9], [4.091, 8.598, -15.876], [1.043, 5.715, -15.922], [1.047, 8.598, -15.897], [2.553, 1.423, -15.138], [2.542, 4.271, -15.15], [2.55, 7.139, -15.118], [0.075, 2.866, -13.943], [0.098, 5.713, -13.918], [0.09, 8.617, -13.865], [3.77, 2.839, -12.508], [3.729, 5.855, -12.528], [3.853, 8.591, -12.377], [0.724, 7.162, -12.531], [0.547, 4.266, -12.502], [0.594, 1.461, -12.5], [3.34, 2.81, -11.274], [3.344, 5.9, -11.273], [3.206, 8.595, -11.244], [0.989, 7.103, -11.173], [0.721, 4.252, -11.136], [0.835, 1.543, -11.145], [2.477, 1.442, -10.258], [5.024, 5.755, -10.226], [2.485, 7.187, -9.922], [0.039, 2.883, -9.891], [4.029, 1.465, -9.0], [4.195, 7.077, -8.996], [4.246, 4.42, -8.958], [1.767, 0.097, -8.97], [1.734, 2.749, -8.943], [1.555, 5.779, -8.943], [4.992, 0.002, -8.182], [2.511, 4.317, -8.146], [2.498, 1.44, -7.504], [0.012, 5.748, -7.487], [3.482, 8.63, -6.739], [0.756, 1.304, -6.738], [0.758, 7.329, -6.74], [3.259, 5.626, -6.722], [3.26, 3.008, -6.725], [0.994, 4.311, -6.717], [0.007, 2.872, -5.896], [2.495, 7.197, -5.902], [4.986, -0.001, -5.311], [2.497, 4.315, -5.296], [1.74, 8.507, -4.5], [4.229, 1.566, -4.494], [1.515, 2.872, -4.494], [4.233, 4.188, -4.489], [1.737, 5.886, -4.493], [4.006, 7.191, -4.5], [2.492, 1.439, -3.657], [0.0, 5.755, -3.657], [0.0, 2.878, -3.064], [2.492, 7.194, -3.064], [0.757, 4.445, -2.24], [3.249, 2.75, -2.24], [0.979, 1.439, -2.24], [3.249, 0.128, -2.24], [0.757, 7.066, -2.24], [3.471, 5.755, -2.24], [2.492, 4.316, -1.417], [0.0, 0.0, -1.417], [2.492, 1.439, -0.823], [0.0, 5.755, -0.823], [4.228, 1.311, 0.0], [1.736, 3.006, 0.0], [4.005, 4.316, 0.0], [1.736, 5.627, 0.0], [4.228, 7.322, 0.0], [1.513, 8.633, 0.0], [0.0, 2.878, 0.823], [2.492, 7.194, 0.823], [2.492, 4.316, 1.417], [4.984, 8.633, 1.417], [3.249, 5.884, 2.24], [0.757, 4.188, 2.24], [3.471, 2.878, 2.24], [0.757, 1.567, 2.24], [3.249, 8.505, 2.24], [0.979, 7.194, 2.24], [0.0, 5.755, 3.064], [2.492, 1.439, 3.064], [0.0, 2.878, 3.657], [2.492, 7.194, 3.657], [1.741, 2.758, 4.469], [4.224, 4.446, 4.468], [1.506, 5.751, 4.468], [4.226, 7.051, 4.462], [1.725, 0.132, 4.437], [3.994, 1.444, 4.464], [2.49, 4.327, 5.257], [4.982, 8.622, 5.263], [-0.018, 5.757, 5.942], [2.482, 1.433, 5.91], [0.73, 1.314, 6.648], [3.431, 8.602, 6.665], [0.771, 7.322, 6.692], [0.894, 4.269, 6.727], [3.252, 3.024, 6.734], [3.212, 5.636, 6.731], [-0.021, 2.782, 7.624], [2.474, 7.22, 7.699], [4.91, -0.005, 8.015], [2.445, 4.327, 7.996], [4.208, 1.528, 8.867], [1.63, 8.587, 8.88], [1.685, 5.821, 8.896], [4.005, 7.274, 8.92], [1.459, 2.976, 8.898], [3.927, 4.235, 9.314], [1.653, -0.002, 10.225], [1.638, 5.835, 10.239], [1.551, 2.873, 10.24], [3.399, 4.257, 10.506], [4.126, 1.544, 10.713], [4.13, 7.13, 10.746], [1.626, 1.454, 11.752], [1.842, 4.344, 11.76], [1.614, 7.214, 11.785], [4.168, 2.932, 12.955], [4.164, 5.768, 12.978], [4.142, 0.026, 12.961], [2.614, 1.47, 13.732], [0.696, 1.47, 13.74], [2.61, 7.22, 13.748], [0.728, 4.349, 13.73], [0.688, 7.219, 13.764], [2.653, 4.347, 13.772], [3.16, 5.784, 14.872], [3.154, 0.029, 14.863], [3.164, 2.903, 14.859], [0.174, 5.78, 14.87], [0.164, 0.03, 14.866], [0.175, 2.905, 14.855], [1.662, 4.364, 15.721], [1.665, 7.251, 15.719], [1.665, 1.489, 15.706], [4.152, 5.717, 16.942], [4.154, -0.04, 16.941], [4.155, 2.839, 16.934], [2.658, 4.3, 17.762], [2.654, 7.179, 17.766], [2.654, 1.42, 17.758], [0.665, 4.3, 17.762], [0.667, 7.178, 17.768], [0.669, 1.422, 17.759], [3.157, 5.738, 18.876], [3.161, -0.019, 18.879], [3.157, 2.856, 18.867], [0.164, 5.738, 18.877], [0.161, -0.019, 18.88], [0.165, 2.856, 18.869], [1.66, 4.309, 19.7], [1.662, 7.188, 19.709], [1.661, 1.432, 19.701], [4.144, 5.701, 20.919], [4.148, -0.061, 20.93], [4.146, 2.819, 20.906], [2.655, 4.275, 21.77], [2.656, 7.154, 21.795], [2.657, 1.389, 21.781], [0.662, 4.274, 21.763], [0.666, 7.154, 21.783], [0.665, 1.39, 21.772]]}}], "notes_on_the_results": {"notes": ["at electron barriers under 0.27 eV the Fermi level is inside r²SCAN's own conduction band, whose electrons may hold the barrier up", "the search could add or remove atoms at the chemical potentials given, as if from a reservoir, and the interface energy includes what that gained; had the two crystals been their only source, with pure elements left over, the same cells would give 1.93 J/m², or less if those elements reacted in turn"]}, "run_times": ["structure search with the learned potential PET-MAD, 2 runs (137 to 168 atoms): 894 to 1,055 s each on 16 vCPUs (AMD EPYC).", "r²SCAN relaxation in our DFT code (168 atoms): 671 s on 16 vCPUs (Intel Xeon).", "r²SCAN single point in our DFT code (168 atoms): 955 s on 16 vCPUs (Intel Xeon)."]}